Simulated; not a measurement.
{"formula": "NaAgCl4", "space_group": "P2_1/c", "property": "relaxed structure and formation energy", "method": {"name": "r²SCAN+rVV10", "program": "dft", "known_error": "On layered crystals in our tests, it missed measured formation enthalpies by 0.08 eV per atom and volumes by 1.9% on average. Its competing phases and elements may have used any of our builds. Put on one zero, their energies agreed within 0.13 meV per atom in nine of ten, but about one magnetic run in fifty ended in another state."}, "notes": ["A learned potential took the relaxation's first steps, and DFT finished it. No distortion of lower symmetry was looked for, except any that an order of spins or orbitals brings, so the crystal may be unstable against one.", "The hull is built from a list of measured and predicted phases of these elements, in the same method. Most of those were relaxed by a learned potential and then loosely by DFT, which in a few left the potential's cell as it was.", "In our tests the cohesive energies of 22 transition metals missed by 0.4 eV per atom on average, and a compound carries its elements' errors in proportion.", "A label such as Cl1 counts that element's sites, in the structure's order.", "The formation energy is relative to bcc Na, fcc Ag and Cl₂ molecules.", "Our list of phases has no other structure of this formula, so none was compared."], "caution": "Some of these results are doubtful; see the notes after them.", "structure": {"cell": {"a": 6.614, "b": 4.043, "c": 12.846, "beta": 122.64}, "sites": [["Na", "2a", 0, 0, 0], ["Ag", "2d", 0.5, 0, 0.5], ["Cl", "4e", 0.0837, 0.002, 0.381], ["Cl", "4e", 0.4925, 0.6461, 0.6412]], "relaxed_in": "r²SCAN+rVV10", "before_relaxation": {"source": "a calculated one from the Alexandria database", "space_group": "P2_1/c", "cell": {"a": 6.731, "b": 4.287, "c": 13.164, "beta": 119.98}, "sites": [["Na", "2a", 0, 0, 0], ["Ag", "2d", 0.5, 0, 0.5], ["Cl", "4e", 0.0989, 0.0079, 0.3882], ["Cl", "4e", 0.4772, 0.6677, 0.6357]]}}, "values": {"formation_energy_eV_per_atom": -1.022, "energy_above_hull_meV_per_atom": 17, "cohesive_energy_eV_per_atom": 2.61, "band_gap_eV": 1.0, "gap_is_direct": true, "least_direct_gap_eV": 1.0, "density_g_per_cm3": 3.13, "volume_Å3_per_atom": 24.1, "magnetic_order": "none", "dimensions_of_bonding": 2, "is_polar": false, "nearest_neighbours_Å": {"Ag–Cl": 2.32, "Na–Cl": 2.76}, "neighbours": {"Na": "6 Cl (2 at 2.76, 2 at 2.77 and 2 at 2.81 Å) [NaCl₆ octahedron, angles 72 to 108°]", "Ag": "6 Cl (2 at 2.32, 2 at 2.33 and 2 at 3.20 Å) [AgCl₄ square]", "Cl1": "1 Ag at 2.32 Å and 2 Na at 2.76 and 2.77 Å", "Cl2": "2 Ag at 2.33 and 3.20 Å and 1 Na at 2.81 Å"}, "shortest_distances_of_other_pairs_Å": {"Na–Ag": 3.88}, "lowest_mixture_of_other_formulas": [{"formula": "NaAgCl3", "space_group": "P2_1/c", "share_of_atoms": 0.833, "formation_energy_eV_per_atom": -1.205, "structure_is_by_analogy": true}, {"formula": "Cl2", "space_group": "Cmce", "share_of_atoms": 0.167, "formation_energy_eV_per_atom": -0.207, "structure_is_from": "the Materials Project"}], "energy_above_that_mixture_meV_per_atom": 17}, "notes_on_the_results": {"notes": ["Through its 6 Cl, Na shares edges with 2 Na and 4 Ag. Through its 6 Cl, Ag shares edges with 4 Na and 2 Ag.", "The strongest bonds, judged by their lengths, form layers, and the shortest contact between those is Cl–Cl at 3.41 Å.", "The relaxed crystal is itself among the listed phases, one from Alexandria.", "No lower state came from starting with parallel or opposed spins.", "The band gap is direct, at the zone-boundary point k = (0.5, 0, −1). Here k is in the reciprocal axes of the conventional cell.", "At its size, the gap in r²SCAN+rVV10 is typically 20 to 40% too narrow, by our tests, and can be under half the real one."]}, "run_times": {"relaxation_and_ground_state": ["The learned potential PET-MAD, first guess at the structure, which DFT may not use (12 atoms): 11 s on 4 vCPUs (Intel Xeon).", "r²SCAN+rVV10 single point, 4 runs: from 4 s (12 atoms, 32 k-points, light settings) to 11 s (24 atoms, 16 k-points, spin-polarised, light settings) on 4 vCPUs, summing to 34 s.", "r²SCAN+rVV10 relaxation, 2 runs (12 atoms): 14 s (144 k-points, 2 steps) and 26 s (30 k-points, 7 steps) on 4 vCPUs (Intel Xeon).", "r²SCAN+rVV10 single point with band energies, 3 runs (12 atoms, 36 k-points): from 7 s (bands at 9 k-points) to 24 s (bands at 93 k-points) on 4 vCPUs (Intel Xeon 6975P-C), summing to 41 s.", "Together these used 8.4 vCPU-minutes."]}}